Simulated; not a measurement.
{"material": "amorphous SiO₂/largely crystalline HfO₂ with an oxide layer of 50% B and 50% Ca, at 10.9×10¹⁴ cations/cm²", "family": "thinner and thicker dipole layers between amorphous silica and largely crystalline hafnia", "design": {"dopant": "B", "codopant": "Ca", "share": 50, "cations": 12}, "added_cations_1e14_per_cm2": {"B": 5.44, "Ca": 5.44}, "method": "Learned potentials made this structure. NEP89 quenched the two films, and PET-MAD relaxed them, and then, with every mass set to 25 u, melted the middle of the stack at 5000 K, held it at 3200 K for 4.5 ps, cooled it to 1400 K in 9 ps and then to 100 K, and relaxed it. r²SCAN at 500 eV (PAW, Γ point, dipole correction) then relaxed it for up to 12 steps, towards 0.12 eV/Å. Atoms tagged 0 stayed where the potentials put them, and those tagged 2 moved as one body. The undoped stacks' and crystalline oxides' values were calculated beforehand in the DFT code, with the same PAW files. A threshold shift is the vacuum step of a blank, which is the same stack with a layer of HfO₂, less this stack's. The blank's layer has as many cations as this one. What HSE06 adds to the blank is taken from a blank with eight. No cell was tested for whether bonds still join the silica to the hafnia.", "check_against_measurements": "At this dose the method failed its check. With La, Al and Y, mean shifts from the blank were 0.37 V off, where predicting no shift gives 0.29, though the three came out in the measured order. From the stack with no layer, which wasn't the check's zero, they were 0.20 V off. The measured values were interpolated or scaled from other doses, and the other elements and quantities are unchecked at this one. No measured shift was compared for B. No measured shift was compared for Ca.", "limits": "There is no silicon channel, gate metal or fixed charge, and the layer was put at the interface by hand. The potentials have no explicit long-range electrostatics. PET-MAD's energies favour large dipoles more than r²SCAN's do, so it probably exaggerates differences between layers. The slab's free faces can set its gap. The melt's height is fixed by an assumed volume for each oxide, which the added thickness mostly repeats.", "note": "This is one small glass. Its step scatters from glass to glass by 0.6 to 1.2 V, depending on the layer, so only the mean of many is a prediction. A state's shares are as the DFT code divides it among the atoms, and another division would give other shares.", "zero_of_the_shifts": "The blank only adds HfO₂ to HfO₂, which should shift nothing, yet its vacuum step lies 0.41 ± 0.05 V from that of the stack with no layer, for an unknown cause. So the zero of these shifts is unsure by about that much, and those from the blank were mostly more negative than the measured ones.", "threshold_shift_of_all_cells_V": {"mean": -0.853, "standard_error": 0.074, "cells": 128, "mean_from_the_stack_with_no_layer": -0.443}, "r2SCAN": {"vacuum_step_hafnia_less_silica_eV": -1.133, "slab_gap_eV": 4.149, "highest_filled_state_shares": {"O": 0.93, "Si": 0.0, "Hf": 0.04, "Ca": 0.02, "B": 0.02}, "lowest_empty_state_shares": {"O": 0.39, "Si": 0.0, "Hf": 0.61, "Ca": 0.0, "B": 0.0}, "threshold_shift_V": -0.814, "largest_force_left_eV_per_angstrom": 0.114, "dopants": {"B": {"effective_coordination_number": 2.94, "oxygen_bond_angstrom": 1.372, "share_of_its_oxygens_on_Si": 0.47, "share_of_its_oxygens_on_Hf": 0.24}, "Ca": {"effective_coordination_number": 5.05, "oxygen_bond_angstrom": 2.328, "share_of_its_oxygens_on_Si": 0.3, "share_of_its_oxygens_on_Hf": 0.4}}, "Si_O_Si_bridges": 42, "oxygens_on_one_Si": 12, "O_O_bonds": 0}, "structure_from_the_learned_potentials": {"cell_angstrom": [10.5, 10.5, 30.0], "elements": "O O O O O Si O Si O O O O Si O Si O Si O Si O O O O Si O Si Si Si O Si O O O Si O Si Si O Si Si O O Si O O Si O Si O O O O O O O Si Si O O O O Si O O O O O O Si O O Si O O O O Hf O Hf Hf Hf Hf O O O O O O O Hf O O O O O O Hf O Hf Hf O O O O O O Hf O O O O Hf O Hf O O O Hf O Hf O O O O Hf O O O O O Hf Hf Hf O O Hf Hf O O Hf O Hf Hf Hf O O Ca O B Ca Ca O O B O O O B O O B B O Ca O B O O O Ca Ca", "tags": "111010001010100110011111111010010001111111010010001100111010000001000010112111222221212221211121221211112122112121212222221122122212111112112112111111111111111111111111111", "positions_angstrom": [[4.632, 1.792, 10.428], [2.172, 7.837, 10.125], [4.166, 3.864, 12.211], [7.817, 4.798, 8.168], [7.699, 3.142, 11.895], [1.522, 1.25, 6.417], [5.402, 3.393, 7.911], [4.64, 0.647, 6.548], [7.463, 0.493, 12.344], [2.52, 8.545, 5.597], [3.987, 4.688, 9.897], [1.077, 5.396, 6.898], [4.739, 0.368, 9.659], [9.558, 6.74, 8.129], [8.636, 4.002, 7.012], [8.783, 9.648, 10.639], [1.973, 7.405, 11.699], [3.071, 0.876, 6.303], [10.462, 2.067, 8.771], [2.344, 8.432, 12.865], [0.441, 6.857, 12.093], [2.874, 6.066, 11.866], [0.27, 1.828, 12.836], [8.592, 4.505, 11.8], [9.464, 9.634, 16.442], [0.127, 5.901, 13.376], [7.28, 9.797, 11.277], [1.106, 8.886, 6.314], [5.384, 1.833, 12.935], [4.436, 5.568, 5.916], [0.708, 10.421, 5.854], [0.691, 2.65, 10.147], [4.964, 9.688, 5.915], [10.241, 6.297, 6.71], [1.336, 2.779, 5.812], [6.894, 6.831, 11.342], [4.179, 2.275, 11.911], [6.96, 8.337, 11.921], [1.027, 1.716, 11.449], [8.455, 8.471, 16.945], [9.144, 6.962, 16.832], [9.2, 4.876, 10.315], [2.011, 4.146, 6.444], [7.729, 5.801, 12.266], [1.316, 8.785, 7.941], [4.153, 4.334, 8.396], [9.385, 0.974, 9.313], [5.995, 3.208, 6.387], [0.04, 7.7, 5.932], [4.352, 5.691, 7.537], [7.535, 6.806, 9.84], [9.78, 6.651, 14.558], [7.597, 3.036, 6.281], [9.241, 5.176, 6.042], [3.315, 10.058, 9.656], [7.062, 1.969, 12.936], [4.139, 5.246, 11.385], [9.753, 3.099, 7.753], [5.385, 6.264, 11.417], [5.626, 4.54, 5.522], [3.855, 8.33, 7.836], [4.02, 8.399, 6.206], [4.667, 7.1, 5.47], [5.421, 1.825, 5.783], [1.115, 1.322, 7.962], [6.019, 10.079, 10.28], [2.792, 3.655, 7.797], [5.012, 0.698, 8.133], [2.661, 8.774, 8.858], [3.067, 4.83, 5.402], [2.631, 1.653, 11.946], [8.626, 5.834, 9.098], [4.415, 0.02, 18.738], [0.526, 2.732, 18.91], [2.26, 1.977, 24.597], [3.584, 4.922, 15.083], [4.239, 9.476, 20.4], [3.661, 7.762, 19.523], [7.51, 8.375, 24.17], [2.258, 5.788, 23.074], [0.509, 8.376, 24.172], [0.51, 3.124, 24.172], [7.51, 6.902, 22.782], [9.247, 0.325, 20.911], [0.509, 9.626, 22.587], [2.707, 0.25, 15.08], [0.51, 1.653, 22.782], [5.761, 7.23, 24.596], [0.51, 4.376, 22.589], [5.491, 6.616, 19.175], [9.258, 9.669, 24.543], [3.959, 5.212, 18.8], [2.241, 5.438, 20.876], [0.727, 7.91, 19.328], [9.259, 1.977, 24.596], [2.226, 6.823, 16.932], [4.01, 8.375, 24.173], [7.509, 1.652, 22.782], [5.78, 1.664, 19.012], [5.759, 5.788, 23.074], [8.27, 8.47, 18.554], [9.206, 3.028, 20.677], [5.636, 5.499, 20.936], [7.582, 2.976, 18.742], [2.259, 7.228, 24.598], [5.989, 8.272, 20.267], [5.758, 0.539, 23.071], [9.259, 7.228, 24.597], [5.797, 0.267, 20.954], [0.371, 5.415, 18.903], [4.007, 4.374, 22.591], [0.34, 9.459, 20.488], [7.509, 9.626, 22.586], [2.168, 6.54, 18.761], [4.008, 9.625, 22.589], [5.548, 2.072, 17.044], [2.257, 9.67, 24.546], [2.259, 0.54, 23.072], [0.51, 6.903, 22.783], [9.26, 0.54, 23.071], [5.759, 1.979, 24.597], [5.759, 4.42, 24.548], [2.16, 2.849, 20.825], [9.296, 5.53, 20.957], [7.509, 3.124, 24.172], [4.01, 1.652, 22.783], [9.196, 1.505, 16.979], [4.009, 6.901, 22.786], [7.507, 4.375, 22.589], [2.256, 4.419, 24.549], [7.484, 4.212, 20.439], [9.26, 5.789, 23.073], [7.57, 9.51, 20.412], [4.801, 8.464, 15.664], [3.812, 2.575, 19.014], [2.075, 1.476, 19.215], [3.893, 4.027, 20.508], [9.259, 4.418, 24.545], [2.302, 10.442, 20.736], [9.216, 1.648, 19.152], [5.76, 9.67, 24.545], [0.504, 4.112, 20.481], [9.353, 6.77, 19.318], [4.01, 3.124, 24.173], [7.09, 8.635, 16.11], [0.495, 0.706, 15.668], [10.158, 2.915, 14.685], [7.701, 2.264, 14.36], [5.857, 7.981, 16.323], [3.123, 7.148, 14.939], [1.246, 10.241, 13.479], [9.079, 4.742, 15.862], [2.375, 1.271, 17.169], [9.847, 0.448, 16.449], [1.503, 5.441, 14.083], [7.482, 0.434, 18.986], [9.844, 4.535, 12.868], [2.317, 4.52, 14.82], [1.781, 3.397, 15.335], [9.175, 8.231, 20.803], [1.886, 0.78, 15.997], [9.334, 6.039, 15.74], [5.797, 6.991, 17.258], [3.605, 3.463, 16.829], [0.348, 0.227, 18.952], [9.715, 0.083, 10.308], [7.482, 5.796, 19.135], [0.459, 0.179, 10.949], [5.77, 3.035, 20.552], [7.494, 3.12, 16.428], [4.559, 0.085, 16.349]]}, "structure_after_r2SCAN": {"cell_angstrom": [10.5, 10.5, 30.0], "elements": "O O O O O Si O Si O O O O Si O Si O Si O Si O O O O Si O Si Si Si O Si O O O Si O Si Si O Si Si O O Si O O Si O Si O O O O O O O Si Si O O O O Si O O O O O O Si O O Si O O O O Hf O Hf Hf Hf Hf O O O O O O O Hf O O O O O O Hf O Hf Hf O O O O O O Hf O O O O Hf O Hf O O O Hf O Hf O O O O Hf O O O O O Hf Hf Hf O O Hf Hf O O Hf O Hf Hf Hf O O Ca O B Ca Ca O O B O O O B O O B B O Ca O B O O O Ca Ca", "tags": "111010001010100110011111111010010001111111010010001100111010000001000010112111222221212221211121221211112122112121212222221122122212111112112112111111111111111111111111111", "positions_angstrom": [[4.646, 1.8, 10.406], [2.173, 7.805, 10.082], [4.281, 3.925, 12.184], [7.817, 4.798, 8.168], [7.62, 3.109, 11.773], [1.522, 1.25, 6.417], [5.402, 3.393, 7.911], [4.64, 0.647, 6.548], [7.458, 0.481, 12.318], [2.52, 8.545, 5.597], [3.909, 4.704, 9.887], [1.077, 5.396, 6.898], [4.742, 0.366, 9.657], [9.558, 6.74, 8.129], [8.636, 4.002, 7.012], [8.802, 9.643, 10.641], [1.88, 7.385, 11.632], [3.071, 0.876, 6.303], [10.462, 2.067, 8.771], [2.111, 8.45, 12.794], [0.34, 6.8, 11.916], [2.85, 6.096, 11.885], [0.205, 1.814, 12.788], [8.512, 4.468, 11.732], [9.222, 9.682, 16.201], [-0.017, 5.924, 13.244], [7.286, 9.787, 11.252], [1.106, 8.886, 6.314], [5.352, 1.814, 12.898], [4.436, 5.568, 5.916], [0.708, 10.421, 5.854], [0.666, 2.664, 10.137], [4.964, 9.688, 5.915], [10.241, 6.297, 6.71], [1.336, 2.779, 5.812], [6.865, 6.843, 11.298], [4.182, 2.333, 11.87], [6.977, 8.332, 11.907], [1.029, 1.737, 11.442], [8.217, 8.521, 16.709], [8.914, 7.019, 16.612], [9.179, 4.858, 10.289], [2.011, 4.146, 6.444], [7.631, 5.748, 12.207], [1.316, 8.785, 7.941], [4.153, 4.334, 8.396], [9.384, 0.966, 9.296], [5.995, 3.208, 6.387], [0.04, 7.7, 5.932], [4.352, 5.691, 7.537], [7.54, 6.824, 9.816], [9.567, 6.713, 14.343], [7.597, 3.036, 6.281], [9.241, 5.176, 6.042], [3.319, 10.05, 9.664], [7.021, 1.962, 12.854], [4.117, 5.299, 11.357], [9.753, 3.099, 7.753], [5.331, 6.352, 11.312], [5.626, 4.54, 5.522], [3.855, 8.33, 7.836], [4.02, 8.399, 6.206], [4.667, 7.1, 5.47], [5.421, 1.825, 5.783], [1.115, 1.322, 7.962], [6.03, 10.069, 10.254], [2.792, 3.655, 7.797], [5.012, 0.698, 8.133], [2.661, 8.774, 8.858], [3.067, 4.83, 5.402], [2.62, 1.813, 11.888], [8.626, 5.834, 9.098], [4.097, 0.048, 18.495], [0.231, 2.743, 18.661], [1.949, 1.947, 24.34], [3.433, 5.029, 14.954], [3.93, 9.482, 20.142], [3.36, 7.771, 19.277], [7.199, 8.344, 23.913], [1.947, 5.758, 22.818], [0.198, 8.345, 23.916], [0.199, 3.094, 23.915], [7.199, 6.871, 22.525], [8.941, 0.323, 20.655], [0.198, 9.596, 22.331], [2.356, 0.22, 14.834], [0.199, 1.623, 22.526], [5.449, 7.199, 24.339], [0.199, 4.346, 22.333], [5.187, 6.648, 18.914], [8.946, 9.638, 24.287], [3.654, 5.236, 18.514], [1.94, 5.44, 20.62], [0.436, 7.916, 19.103], [8.947, 1.947, 24.339], [1.916, 6.982, 16.684], [3.699, 8.344, 23.917], [7.197, 1.622, 22.525], [5.49, 1.676, 18.788], [5.448, 5.758, 22.817], [8.002, 8.521, 18.309], [8.909, 3.039, 20.445], [5.319, 5.51, 20.664], [7.288, 3.0, 18.519], [1.948, 7.198, 24.342], [5.686, 8.29, 19.991], [5.447, 0.509, 22.815], [8.948, 7.197, 24.341], [5.488, 0.27, 20.698], [0.081, 5.431, 18.635], [3.696, 4.344, 22.334], [0.036, 9.466, 20.235], [7.198, 9.595, 22.33], [1.868, 6.573, 18.485], [3.696, 9.594, 22.332], [5.294, 2.112, 16.814], [1.946, 9.639, 24.29], [1.947, 0.509, 22.816], [0.198, 6.872, 22.526], [8.948, 0.509, 22.814], [5.448, 1.948, 24.34], [5.447, 4.39, 24.292], [1.86, 2.85, 20.57], [8.999, 5.531, 20.691], [7.198, 3.094, 23.916], [3.698, 1.622, 22.527], [8.888, 1.537, 16.797], [3.698, 6.871, 22.529], [7.196, 4.345, 22.332], [1.945, 4.389, 24.292], [7.185, 4.234, 20.186], [8.948, 5.758, 22.817], [7.267, 9.516, 20.159], [4.588, 8.608, 15.402], [3.525, 2.597, 18.781], [1.785, 1.487, 18.974], [3.592, 4.049, 20.252], [8.948, 4.387, 24.289], [1.996, 10.45, 20.489], [8.918, 1.661, 18.939], [5.449, 9.64, 24.289], [0.209, 4.123, 20.22], [9.062, 6.785, 19.066], [3.698, 3.094, 23.917], [6.876, 8.669, 15.845], [0.203, 0.807, 15.495], [10.018, 2.965, 14.608], [7.67, 2.309, 14.253], [5.617, 8.087, 16.075], [2.943, 7.251, 14.761], [0.734, 10.089, 13.412], [8.901, 4.801, 15.675], [2.134, 1.305, 16.921], [9.564, 0.504, 16.261], [1.34, 5.542, 14.002], [7.177, 0.452, 18.749], [9.758, 4.509, 12.793], [2.172, 4.615, 14.695], [1.646, 3.474, 15.176], [8.87, 8.232, 20.558], [1.601, 0.807, 15.768], [9.123, 6.099, 15.534], [5.5, 7.102, 17.012], [3.418, 3.515, 16.651], [0.054, 0.239, 18.7], [9.727, 0.084, 10.29], [7.18, 5.822, 18.875], [0.472, 0.184, 10.928], [5.473, 3.048, 20.316], [7.241, 3.206, 16.239], [4.222, 0.179, 16.102]]}, "run_times": ["melt and quench of 2 cells with the learned potential PET-MAD, 64 runs (171 atoms): 2,069 to 6,524 s each on 4 vCPUs (AMD EPYC, Intel Xeon).", "r²SCAN relaxation, 128 runs (171 atoms): 123 to 849 s each on 16 vCPUs (AMD EPYC, Intel Xeon).", "HSE06 single point, 4 runs (171 atoms): 473 to 707 s each on 16 vCPUs (AMD EPYC)."]}